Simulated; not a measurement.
{"formula": "C11H9ClCuN9", "space_group": "P2_1/m", "property": "relaxed structure and formation energy", "method": {"name": "r²SCAN+rVV10", "program": "dft", "known_error": "On molecular and organic crystals with hydrogen in our tests, none with a Hubbard U, it put 14 formation energies 0.1 eV per atom below their measured enthalpies, and made volumes 5% too small, on average. Its competing phases and elements may have used any of our builds. Put on one zero, their energies agreed within 0.13 meV per atom in nine of ten, but about one magnetic run in fifty ended in another state."}, "notes": ["The hull is built from a list of measured and predicted phases of these elements, in the same method. Most of those were relaxed by a learned potential and then loosely by DFT, which in a few left the potential's cell as it was.", "In our tests the cohesive energies of 22 transition metals missed by 0.4 eV per atom on average, and a compound carries its elements' errors in proportion.", "The formation energy leaves out zero-point energy, which matters with so much hydrogen.", "An organic compound can lie far above the hull and still keep, since its bonds change only over high barriers.", "The groups are judged by their atoms' distances, and leave out bonds to metals.", "A label such as C1 counts that element's sites, in the structure's order.", "The formation energy is relative to fcc Cu, graphite, N₂ molecules, H₂ molecules and Cl₂ molecules.", "Our list of phases has no other structure of this formula, so none was compared.", "r²SCAN binds monovalent Cu in halides too weakly against divalent Cu and the metal, by 0.3 to 0.5 eV for each Cu atom in our tests against measurement. So it makes the real CuCl, CuBr and CuI unstable, and halides with less Cu too stable.", "Its gap is called direct or indirect in the zone of the magnetic cell, which is twice as large as the crystal's primitive cell and folds its bands.", "Without a U, the gap in r²SCAN+rVV10 of a compound with moments on an open d shell can be several times too narrow.", "r²SCAN+rVV10 can choose the wrong magnetic order, or give one to a crystal that really has none."], "caution": "Some of these results are doubtful; see the notes after them.", "structure": {"cell": {"a": 3.765, "b": 14.744, "c": 11.267, "beta": 93.69}, "sites": [["Cu", "2e", 0.0964, 0.25, 0.2091], ["C", "2e", 0.5398, 0.25, 0.5713], ["C", "4f", -0.0388, 0.0331, 0.8056], ["C", "4f", 0.1117, 0.606, 0.1092], ["C", "4f", 0.112, 0.5938, 0.6608], ["C", "4f", 0.2148, 0.6711, 0.589], ["C", "4f", 0.3785, 0.6679, 0.4819], ["N", "2e", 0.8605, 0.25, 0.3605], ["N", "4f", 0.0974, 0.1146, 0.2497], ["N", "4f", 0.1735, 0.049, 0.1748], ["N", "4f", 0.1419, 0.0555, 0.7102], ["N", "4f", 0.2173, 0.5108, 0.636], ["H", "2e", 0.4057, 0.25, 0.6535], ["H", "4f", 0.2754, 0.581, 0.0402], ["H", "4f", 0.1345, 0.1335, 0.9332], ["H", "4f", 0.2491, 0.6621, 0.156], ["H", "4f", 0.4455, 0.6033, 0.4436], ["Cl", "2e", 0.5349, 0.25, 0.0802]], "relaxed_in": "r²SCAN+rVV10", "before_relaxation": {"source": "a measured one from the Crystallography Open Database", "space_group": "P2_1/m", "cell": {"a": 3.885, "b": 15.424, "c": 11.3, "beta": 93.55}, "sites": [["Cu", "2e", 0.0379, 0.25, 0.1725], ["C", "2e", 0.555, 0.25, 0.5588], ["C", "4f", 0.0065, 0.0383, 0.7937], ["C", "4f", 0.0511, 0.6151, 0.1308], ["C", "4f", 0.128, 0.5961, 0.6681], ["C", "4f", 0.2125, 0.6755, 0.6015], ["C", "4f", 0.3706, 0.6727, 0.4953], ["N", "2e", 0.87, 0.25, 0.3464], ["N", "4f", 0.0587, 0.1076, 0.2371], ["N", "4f", 0.1191, 0.0377, 0.1722], ["N", "4f", 0.178, 0.0496, 0.6965], ["N", "4f", 0.2389, 0.5195, 0.6311], ["H", "2e", 0.455, 0.25, 0.6314], ["H", "4f", 0.1561, 0.5971, 0.0601], ["H", "4f", 0.1658, 0.1426, 0.8903], ["H", "4f", 0.2002, 0.6553, 0.1737], ["H", "4f", 0.429, 0.617, 0.467], ["Cl", "2e", 0.5192, 0.25, 0.0656]]}}, "values": {"formation_energy_eV_per_atom": 0.118, "energy_above_hull_meV_per_atom": 352, "cohesive_energy_eV_per_atom": 4.86, "band_gap_eV": 0.19, "gap_is_direct": false, "least_direct_gap_eV": 0.21, "density_g_per_cm3": 1.95, "volume_Å3_per_atom": 10.07, "magnetic_order": "antiferromagnetic", "kind_of_order_is_decided_in_this_method": true, "net_moment_μB_per_formula_unit": 0.0, "covalent_groups_of_non_metals_per_formula_unit": {"C11H9N9": 1}, "dimensions_of_bonding": 1, "is_polar": false, "nearest_neighbours_Å": {"C–H": 1.08, "C–N": 1.32, "N–N": 1.33, "Cu–N": 1.97, "Cu–Cl": 2.27}, "neighbours": {"Cu": "3 N (1 at 1.97 and 2 at 2.05 Å) and 2 Cl at 2.27 and 2.49 Å [CuN₃Cl₂ square pyramid]", "C1 and C6": "1 H at 1.08 Å and 2 C at 1.39 Å (C–C–C 118 to 121°)", "C2 and C4": "2 N at 1.32 to 1.36 Å and 1 C at 1.46 to 1.48 Å", "C3": "3 H at 1.09 Å and 1 C at 1.48 Å", "C5": "1 N at 1.33 Å and 2 C at 1.39 and 1.46 Å", "N1": "2 C at 1.33 Å (121° apart) and 1 Cu at 1.97 Å", "N2": "1 N at 1.33 Å, 1 C at 1.36 Å (N–N–C 118°) and 1 Cu at 2.05 Å", "N3, N4 and N5": "1 N at 1.33 Å and 1 C at 1.32 to 1.35 Å (N–N–C 117 to 118°)", "H1, H2, H3, H4 and H5": "1 C at 1.08 to 1.09 Å", "Cl": "2 Cu at 2.27 and 2.49 Å (105° apart)"}, "shortest_distances_of_other_pairs_Å": {"Cu–Cu": 3.76}, "lowest_mixture_of_other_formulas": [{"formula": "C3H6N6", "space_group": "P2_1/c", "share_of_atoms": 0.403, "formation_energy_eV_per_atom": -0.23}, {"formula": "C", "share_of_atoms": 0.274}, {"formula": "NH4Cl", "space_group": "P-43m", "share_of_atoms": 0.194, "formation_energy_eV_per_atom": -0.706, "structure_is_from": "the Materials Project"}, {"formula": "N2", "space_group": "P4_2/mnm", "share_of_atoms": 0.097, "formation_energy_eV_per_atom": -0.047, "structure_is_from": "the Materials Project"}, {"formula": "Cu", "share_of_atoms": 0.032}], "energy_above_that_mixture_meV_per_atom": 352}, "measured": ["Measured at 260 K: a = 3.885 Å, b = 15.424 Å, c = 11.300 Å and β = 93.55° (Hui et al., Inorganic chemistry, 2014; COD 4337703). The relaxed volume is 7.7% smaller. In the measured cell, the relaxed fractional coordinates put the farthest atom 0.58 Å from its measured place. One Cu atom's 3 nearest N in the measured crystal lie at a mean of 2.25 Å, and in the relaxed one the same atoms lie at a mean of 2.02 Å. One Cu atom's 2 nearest Cl in the measured crystal lie at a mean of 2.29 Å, and in the relaxed one the same atoms lie at a mean of 2.38 Å. Either the calculation or the measurement may be at fault, since published coordinates are often much less sure than the cell."], "notes_on_the_results": {"notes": ["DFT reaches this structure both by itself and after a learned potential has taken the relaxation's first steps. No distortion of lower symmetry was looked for, except any that an order of spins or orbitals brings, so the crystal may be unstable against one.", "The crystal's relaxation moved far from the starting structure.", "Its volume ends 8% smaller than in the measured structure from which it began. The calculation leaves out thermal and zero-point expansion.", "Through its 3 N and 2 Cl, Cu shares corners with 2 Cu (Cu–Cl–Cu 105°). That count leaves out C.", "The strongest bonds, judged by their lengths, form chains, and the shortest contact between those is N–H at 2.32 Å. Between atoms other than H it is C–N at 3.28 Å."]}, "run_times": {"relaxation_and_ground_state": ["The learned potential PET-MAD, first guess at the structure, which DFT may not use (62 atoms): 39 s on 4 vCPUs (AMD EPYC).", "r²SCAN+rVV10 single point, 51 runs: from 8 s (62 atoms, 28 k-points, light settings) to 67 s (124 atoms, 32 k-points, spin-polarised, light settings) on 16 vCPUs (AMD EPYC), summing to 30 min.", "r²SCAN+rVV10 relaxation, 22 runs: from 26 s (62 atoms, 64 k-points, 2 steps) to 4.7 min (124 atoms, 36 k-points, spin-polarised, 10 steps) on 16 vCPUs (AMD EPYC), summing to 41 min.", "r²SCAN+rVV10 single point with band energies, 2 runs (124 atoms, 80 k-points, spin-polarised): 3.8 min (bands at 57 k-points) and 4.0 min (bands at 75 k-points) on 16 vCPUs (AMD EPYC).", "Together these used 21 vCPU-hours."]}}